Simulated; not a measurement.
{"formula": "OsTe2", "space_group": "Pa-3", "property": "an insulator's band gap by Slater's half-occupation idea, a semilocal stand-in for GW", "method": {"name": "the DFT-1/2 method, starting from the crystal as relaxed in r²SCAN", "program": "VASP 6.6.1; Quantum ESPRESSO 7.5 for the free atoms' tabulated potentials", "run_in": "PBEsol-1/2", "in_general": "Ferreira, Marques and Teles's method (2008) adds to PBEsol the change in an atom's potential on losing half an electron, cut off to give the widest gap. It is self-consistent, without spin–orbit coupling. Against Tran and Blaha's measured gaps (2017), ours average 0.3 eV too wide for 32 semiconductors (at worst 1.0), and too narrow for five wide-gap oxides (0.5), seven wide-gap halides (1.0), and copper(I) oxide and halides (0.9). Quantum ESPRESSO's atomic code gives that change in the potential, and VASP the levels. Our own scripts trim the change, add it to the PAW data, choose the shells and radii, and find the band edges.", "caveats": ["Its base functional and its rule for d shells were kept here partly because the alternatives overshot measured gaps further, and this crystal may have been among those compared."]}, "caution": "Some of these results are doubtful; see the notes after them.", "structure": {"cell": {"a": 6.441}, "sites": [["Os", "4a", 0, 0, 0], ["Te", "8c", 0.3729, 0.3729, 0.3729]], "relaxed_in": "r²SCAN", "starting_structure": "a measured one from the Crystallography Open Database"}, "values": {"band_gap_in_PBEsol-1/2_in_eV": 0.68, "excess_of_the_least_direct_gap_over_the_band_gap_in_PBEsol-1/2_in_eV": 0.34}, "notes_on_the_results": {"notes": ["Band gap in PBEsol-1/2, by VASP, on the structure that r²SCAN gave: 0.68 eV, indirect, from a point near k = (0.34, 0, 0) to Γ. The least direct gap is 1.02 eV, at Γ. The crystal's ground state gave it no gap, and this method can open one in a real semimetal too, since it overshoots most semiconductors' gaps and leaves out spin–orbit coupling. In our tests it gave two of four real semimetals about 0.6 eV. Here k is in the reciprocal axes of the conventional cell.", "In plain PBEsol, the valence top's projection on the atoms' orbitals is 80% Os d and 15% Te p. Half an electron was taken from Os 5d.", "The radii were scanned on a coarser k-mesh, where plain PBEsol gives no gap, and its bands overlap by at least 0.13 eV. With Os 5d's potential cut off at 1.95, 2.28 and 2.67 Å, the gap is 0.59, 0.68 and 0.55 eV, against 0.00 without it, so 2.25 Å was taken, at the peak of a curve through those. With Te 5p's potential cut off at 2.12, 2.47 and 2.90 Å, the gap is 0.56, 0.59 and 0.67 eV, against 0.68 without it, so it was left out.", "With the correction, the projection is 67% Os d and 28% Te p at the valence top, and 89% Te p at the conduction bottom.", "Band gap in r²SCAN itself, by our DFT code in the ground state: none, or under 0.05 eV, as the valence and conduction bands touch or nearly do. The valence bands' top is at a point near k = (0.36, 0, 0), and the conduction bands' bottom at Γ."], "on_the_method": {"caveats": ["The crystal's ground state gave it no gap, and this method can open one in a real semimetal too, since it overshoots most semiconductors' gaps and leaves out spin–orbit coupling. In our tests it gave two of four real semimetals about 0.6 eV."]}}, "run_times": {"this_calculation": ["VASP, PBEsol-1/2 ground state and band-edge search, with the coarser runs that choose the correction (12 atoms, 5×5×5 k-mesh): 5.2 min on 16 vCPUs (AMD EPYC)."]}}